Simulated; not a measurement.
{"step": "CH3CH2OH* → CH3CHOH* + H*", "covered_by": "PhEt*, 2 in the cell, or 1.3 a nm²", "abbreviations": {"PhEt": "ethylbenzene, C8H10"}, "face": "Ru(0001)", "about": "Part of a network of reactions for the thermal atomic layer deposition of Ru on itself. The slab was cut from the crystal at rev-vdW-DF2's lattice (a = 2.711, c = 4.276 Å), and is 6.4 Å thick, with its lowest 50% of atoms held. In rev-vdW-DF2's tests of this slab with Cl, CO and an adatom, a finer k-mesh than the energies' moved an energy of adsorption by up to 0.01 eV (0.5%), a wider cell (where the site was the same) by 0.01 eV (0.6%), and more held layers by 0.07 eV (3.3%), where the percentages are of those energies' mean size.", "method": "Plane-wave PAW DFT in our DFT code. rev-vdW-DF2 made the structures and vibrations, from starts that learned potentials proposed, and r²SCAN+rVV10, optB88-vdW and RPBE are single points on those structures. optB88-vdW is close kin to rev-vdW-DF2, so their agreement shows little. RPBE has no dispersion, so it binds large fragments too weakly, to the slab and to each other. A star marks what is adsorbed. Energies are electronic, with no zero-point energy unless they say so. PET-MAD ran with D3 dispersion. The slab is Ru100, with its lowest 50 atoms held, in a cell of 1.59 nm² by 25 Å, with a dipole correction. Its k-mesh is 2×2 shifted for structures and 3×3 shifted for energies, which are extrapolated from a Gaussian smearing of 0.2 eV. Each energy had a search for lower electronic states. rev-vdW-DF2's also tested for a magnet, and the other methods have spin only where it found one. In a bond or a structure the slab's atoms are marked (s) and the layer's (l), and z is from the slab's highest atom under the layer alone. Atoms count as bonded within 1.22 times the sum of their covalent radii plus 0.1 Å, and hollows of different stacking aren't told apart. Wavenumbers are with the slab held still, so by the reduced mass the stretch of a bond to one of its atoms is too low, by up to about half where that atom is much the lighter. The layer is held still too, so the stretch of a heavy atom's bond to one of its light atoms can be several times too low. The layer's copies are spectators, and whatever the equation names is added to them. Every structure has that same count, which stay whole on the slab but are arranged anew, and its energy is taken against the layer alone, as its own search arranged it, which needn't be the lowest way. What is added can squeeze the spectators into the rest of a small cell, which can cost more than on a wide face at this coverage. Only a metal atom that is added, bare or in a complex, may bond to spectators, and not if one of its ligands is their like. Any other bond to one counts as another species, and so as another step. Whether such a layer would form, or last at a process's temperature, isn't tested here. Each reactant and product is at its lowest found, in a cell of its own with the whole layer.", "the_layer_alone_in_rev-vdW-DF2": {"copies_by_their_bonds": {"C to 1 Ru (×5)": 2}}, "search": "The learned potential PET-MAD began 18 scans and 40 guesses with the bonds half made, tried tops in 112 further arrangements of the spectators, and refined the lowest. DFT tried 3 of its lowest paths, and a lower one may exist. Moves between sites, of the spectators too, are taken to be faster than the step.", "known_errors": ["Against 15 barriers of small molecules on Ru, Rh, Ir and NiAl, derived from measurements (three are those of functionals that match molecular beams, one of them RPBE), the mean absolute error was 0.41 eV (46% of the mean size) in rev-vdW-DF2, 0.50 (55%) in r²SCAN+rVV10, 0.35 (39%) in optB88-vdW and 0.16 (18%) in RPBE. On average rev-vdW-DF2 put the 7 from the gas 0.56 eV (77%) too low, the 5 splittings on the surface 0.29 eV (31%) too low and the 3 recombinations 0.28 eV (22%) too high. In rev-vdW-DF2, 29 differences between them of over 0.2 eV (0.87 on average) were 58% off, and 86% had the right sign. So rev-vdW-DF2 missed our pass mark (0.2 eV and 25%, with differences under 50% off and 85% right in sign). RPBE met it. Trends between faces are barely tested. No measured case had a halogen, a precursor or a large ligand, or was on Mo or a silicide.", "That check is of clean faces. Among spectators only two values were checked, water's binding among O on Ru and CO's barrier to burning among O on Rh (with 0.44 of a layer, against the measured 0.5), and the mean absolute error was 0.18 eV (20% of the mean size) in rev-vdW-DF2, 0.33 (37%) in r²SCAN+rVV10, 0.18 (21%) in optB88-vdW and 0.27 (30%) in RPBE. These are too few for a pass.", "A lower arrangement may exist. A fragment that is no step's reactant has seldom had such a start.", "Of 161 random states and tops on covered faces, a search twice as long from another seed found one lower by over 0.1 eV for 29 (18%), by 1.12 eV at most, and only a higher one for 25. It found one for 1 of the 2 that had none.", "In 14 random cases with no spin in the narrower cells, VASP's r²SCAN+rVV10 gave the saddles' heights over their two ends within 0.008 eV of this program's on average (1.0% of their mean size), and 0.04 eV at worst."], "outcome": "The top is a saddle that was converged on DFT's forces, with a negative curvature along its mode. DFT relaxations from its two sides gave the structures before and after it. Those could stop at 0.05 eV/Å, so either may be a shelf and no true minimum.", "top_above_the_reactants_eV": {"covered": {"rev-vdW-DF2": 0.8, "r²SCAN+rVV10": 0.77, "optB88-vdW": 0.92, "RPBE": 1.26, "range": "0.49 eV, 52% of their mean size (0.15 eV without RPBE)"}, "clean": {"rev-vdW-DF2": 0.63, "r²SCAN+rVV10": 0.63, "optB88-vdW": 0.75, "RPBE": 0.83}}, "top_above_the_free_molecule_eV": {"covered": {"rev-vdW-DF2": 0.09, "r²SCAN+rVV10": -0.08, "optB88-vdW": 0.13, "RPBE": 1.42, "range": "1.50 eV, 349% of their mean size (0.21 eV without RPBE)", "signs": "differ"}, "clean": {"rev-vdW-DF2": -0.2, "r²SCAN+rVV10": -0.39, "optB88-vdW": -0.12, "RPBE": 0.8}}, "top_above_the_products_eV": {"covered": {"rev-vdW-DF2": 0.93, "r²SCAN+rVV10": 0.98, "optB88-vdW": 0.95, "RPBE": 1.11, "range": "0.18 eV, 18% of their mean size (0.05 eV without RPBE)"}, "clean": {"rev-vdW-DF2": 0.86, "r²SCAN+rVV10": 0.94, "optB88-vdW": 0.82, "RPBE": 0.73}}, "reaction_energy_eV": {"covered": {"rev-vdW-DF2": -0.14, "r²SCAN+rVV10": -0.21, "optB88-vdW": -0.03, "RPBE": 0.15, "range": "0.36 eV, 272% of their mean size (0.18 eV without RPBE)", "signs": "differ, but only by RPBE's"}, "clean": {"rev-vdW-DF2": -0.22, "r²SCAN+rVV10": -0.31, "optB88-vdW": -0.07, "RPBE": 0.09}}, "rise_of_the_top_from_the_clean_face_eV": {"rev-vdW-DF2": 0.29, "r²SCAN+rVV10": 0.3, "optB88-vdW": 0.26, "RPBE": 0.62, "range": "0.36 eV, 98% of their mean size (0.04 eV without RPBE)", "signs": "agree"}, "rates": {"about": "By transition-state theory, at kT/h over the highest in free energy of the top and the two sides, with no tunnelling, diffusion or count of equivalent paths. Where two fragments meet, a constant is per site, and is to be multiplied by both coverages. The adsorbate's atoms vibrate harmonically on a rigid slab, with imaginary modes and those under 50 cm⁻¹ raised to that, which understates the entropy of what is loosely bound. They leave out the layer's own vibrations and the entropy of its arrangements.", "°C": [200, 300, 400], "forward": {"rev-vdW-DF2_zero_point_change_to_the_top_eV": -0.17, "rev-vdW-DF2_prefactor_over_the_top_at_300_°C_per_s": "2.0e+12", "log10_rate_constant_per_s": {"rev-vdW-DF2": [5.5, 6.8, 7.6], "r²SCAN+rVV10": [5.8, 7.0, 7.9], "optB88-vdW": [4.3, 5.7, 6.8], "RPBE": [0.6, 2.7, 4.2], "range": [5.2, 4.3, 3.7], "range_without_RPBE": [1.5, 1.3, 1.1]}}, "backward": {"rev-vdW-DF2_zero_point_change_to_the_top_eV": -0.02, "rev-vdW-DF2_prefactor_over_the_top_at_300_°C_per_s": "1.9e+13", "log10_rate_constant_per_s": {"rev-vdW-DF2": [3.5, 5.2, 6.5], "r²SCAN+rVV10": [3.0, 4.8, 6.1], "optB88-vdW": [3.3, 5.1, 6.3], "RPBE": [1.6, 3.7, 5.1], "range": [1.9, 1.5, 1.4], "range_without_RPBE": [0.5, 0.4, 0.4]}}, "from_the_gas": {"about": "Of an ideal gas that is trapped at every collision, and then either leaves or takes this step, on 15 sites a nm². It assumes a free way to where the path begins, which may be a ready hole in the layer, so the real chance may be orders of magnitude lower.", "collisions_per_site_and_s_at_10_Pa": [12000.0, 11000.0, 10000.0], "log10_chance_per_collision_if_the_way_in_is_free": {"rev-vdW-DF2": [-4.0, -3.9, -3.9], "r²SCAN+rVV10": [-2.2, -2.4, -2.6], "optB88-vdW": [-4.4, -4.3, -4.2], "RPBE": [-18.2, -15.7, -13.8], "range": [16.0, 13.3, 11.2], "range_without_RPBE": [2.2, 1.9, 1.6]}}}, "in_rev-vdW-DF2": {"apart": {"CH3CH2OH*": "O to 1 Ru", "CH3CHOH*": "C to 1 Ru; O to 1 Ru", "H*": "H to 3 Ru"}, "along_the_path": {"before": {"eV_against_the_top_on_the_structures_mesh": -0.62, "parting_C5–H7_Å": 1.11, "bonded": "O to 1 Ru"}, "top": {"eV_against_the_top_on_the_structures_mesh": 0.0, "parting_C5–H7_Å": 1.49, "bonded": "C to 1 Ru; H to 1 Ru; O to 1 Ru"}, "after": {"eV_against_the_top_on_the_structures_mesh": -0.87, "parting_C5–H7_Å": 2.73, "bonded": "C to 2 Ru; H to 1 Ru; H to 3 Ru; O to 1 Ru"}}, "at_the_top": {"bonds_to_the_slab_Å": {"C5–Ru(s)": [2.32], "H7–Ru(s)": [1.69], "O8–Ru(s)": [2.35]}, "own_bonds_Å": {"C1–H2": 1.1, "C1–H3": 1.1, "C1–H4": 1.1, "C1–C5": 1.51, "C5–H6": 1.1, "C5–O8": 1.45, "O8–H9": 0.99}, "bader_charge_e": -0.18, "bader_charges_e": {"C1": 0.03, "H2": 0.01, "H3": 0.02, "H4": -0.01, "C5": 0.29, "H6": 0.05, "H7": -0.05, "O8": -1.04, "H9": 0.52}, "work_function_eV": {"the_layer_alone": 3.92, "with_it": 3.65}, "wavenumbers_cm-1": "907i 65 88 127 203 233 258 371 457 525 628 799 911 1006 1043 1066 1225 1316 1343 1420 1429 1774 2916 2942 2981 3010 3277", "to_the_nearest_spectators_Å": ["H4–H(l) 2.41", "H9–H(l) 2.72"], "structure_Å": "C1 0.00 0.00 3.43; H2 -0.58 0.14 4.36; H3 0.37 -1.03 3.39; H4 0.88 0.67 3.46; C5 -0.87 0.26 2.22; H6 -1.74 -0.42 2.22; H7 0.29 0.42 1.31; O8 -1.43 1.60 2.22; H9 -0.68 2.24 2.18; Ru(s) -0.50 -0.29 0.00; Ru(s) -1.86 2.04 -0.05; H(l) 2.89 1.61 2.51; H(l) -0.41 4.95 2.27"}}, "notes": ["Some of the clean face's values are from a cell of another width.", "In RPBE the reactant lies above the free molecule at this structure, so barriers and rates from that state mean little there."], "doubts": ["The barrier to getting through the layer from the gas has no estimate here, and may be what limits this step."], "run_times": ["a search for a fragment's layers with the learned potential PET-MAD (208 atoms): 3,954 s on 16 vCPUs (AMD EPYC).", "anneals by molecular dynamics, and relaxations with a learned potential, and not DFT (136 atoms): 114 s on one shared H100.", "relaxations with a learned potential, and not DFT (136 atoms): 2 s on one shared H100.", "rev-vdW-DF2 relaxation of a slab in our DFT code, 4 runs (136 atoms): 252 to 344 s each on 16 vCPUs (AMD EPYC).", "rev-vdW-DF2 single point on a slab in our DFT code, with a search for lower electronic states, 3 runs (136 to 145 atoms): 80 to 1,171 s each on 16 vCPUs (AMD EPYC).", "a search for a fragment's poses with the learned potential PET-MAD (109 atoms): 677 s on 16 vCPUs (AMD EPYC).", "a search for a step's saddles with the learned potential PET-MAD, 2 runs (109 to 145 atoms): 2,238 to 3,255 s each on 16 vCPUs (Intel Xeon).", "a search for a fragment's poses among spectators with the learned potential PET-MAD (145 atoms): 622 s on 16 vCPUs (Intel Xeon).", "rev-vdW-DF2 search for a saddle and its ends in our DFT code, with the learned potential PET-MAD choosing the steps (145 atoms): 1,516 s on 16 vCPUs (AMD EPYC).", "r²SCAN+rVV10 single point on a slab in our DFT code, with a search for lower electronic states, 2 runs (136 to 145 atoms): 437 to 450 s each on 16 vCPUs (AMD EPYC, Intel Xeon).", "optB88-vdW single point on a slab in our DFT code, with a search for lower electronic states, 2 runs (136 to 145 atoms): 120 to 396 s each on 16 vCPUs (AMD EPYC, Intel Xeon).", "RPBE single point on a slab in our DFT code, with a search for lower electronic states, 2 runs (136 to 145 atoms): 109 to 114 s each on 16 vCPUs (AMD EPYC, Intel Xeon).", "rev-vdW-DF2 force constants of an adsorbate by finite differences in our DFT code, 2 runs (145 atoms): 931 to 2,664 s each on 16 vCPUs (AMD EPYC, Intel Xeon)."]}